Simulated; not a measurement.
{"formula": "Hf2ZrRu3", "space_group": "P-3m1", "property": "relaxed structure and formation energy", "method": {"name": "r²SCAN", "program": "dft", "known_error": "On alloys and other crystals with few anions or none in our tests, it missed measured formation enthalpies by 0.05 eV per atom and volumes by 1.5% on average. Its competing phases and elements may have used any of our builds. Put on one zero, their energies agreed within 0.13 meV per atom in nine of ten, but about one magnetic run in fifty ended in another state."}, "notes": ["A learned potential took the relaxation's first steps, and DFT finished it. No distortion of lower symmetry was looked for, except any that an order of spins or orbitals brings, so the crystal may be unstable against one.", "The values with spin–orbit coupling rest on a further run, with no atom moved. All the others leave it out.", "The hull is built from a list of measured and predicted phases of these elements, in the same method. Most of those were relaxed by a learned potential and then loosely by DFT, which in a few left the potential's cell as it was.", "In our tests the cohesive energies of 22 transition metals missed by 0.4 eV per atom on average, and a compound carries its elements' errors in proportion.", "The states at the Fermi level are averaged over about 0.1 eV.", "A label such as Hf1 counts that element's sites, in the structure's order.", "The formation energy is relative to hcp Hf, ω-Zr (lower in r²SCAN than its usual form) and hcp Ru."], "structure": {"cell": {"a": 4.58, "c": 11.223}, "sites": [["Hf", "1a", 0, 0, 0], ["Hf", "1b", 0, 0, 0.5], ["Hf", "2d", "1/3", "2/3", 0.1655], ["Zr", "2d", "1/3", "2/3", 0.6669], ["Ru", "2c", 0, 0, 0.2488], ["Ru", "2d", "1/3", "2/3", 0.4164], ["Ru", "2d", "1/3", "2/3", 0.9175]], "relaxed_in": "r²SCAN", "before_relaxation": {"source": "a guess, made by putting other elements into another crystal's structure, and relaxing or resizing it with learned potentials", "space_group": "P-3m1", "cell": {"a": 4.597, "c": 11.259}, "sites": [["Hf", "1a", 0, 0, 0], ["Hf", "1b", 0, 0, 0.5], ["Hf", "2d", "1/3", "2/3", 0.1658], ["Zr", "2d", "1/3", "2/3", 0.667], ["Ru", "2c", 0, 0, 0.2488], ["Ru", "2d", "1/3", "2/3", 0.4162], ["Ru", "2d", "1/3", "2/3", 0.9175]]}}, "values": {"formation_energy_eV_per_atom": -0.815, "energy_above_hull_meV_per_atom": 0, "cohesive_energy_eV_per_atom": 7.03, "band_gap_eV": 0.0, "states_at_fermi_level_per_eV_per_atom": 0.17, "unenhanced_sommerfeld_coefficient_mJ_per_K2_per_mol_of_atoms": 0.41, "density_g_per_cm3": 12.24, "volume_Å3_per_atom": 16.99, "magnetic_order": "none", "formation_energy_with_spin_orbit_eV_per_atom": -0.821, "band_gap_with_spin_orbit_eV": 0.0, "states_at_fermi_level_with_spin_orbit_per_eV_per_atom": 0.17, "dimensions_of_bonding": 3, "is_polar": false, "nearest_neighbours_Å": {"Hf–Ru": 2.78, "Zr–Ru": 2.8}, "neighbours": {"Hf1": "8 Ru (2 at 2.79 and 6 at 2.80 Å) and 6 Hf at 3.23 Å", "Hf2": "8 Ru (6 at 2.81 and 2 at 2.82 Å) and 6 Zr at 3.24 Å", "Hf3": "8 Ru (1 at 2.78, 6 at 2.80 and 1 at 2.81 Å), 3 Hf at 3.23 Å and 3 Zr at 3.24 Å", "Zr": "8 Ru (3 at 2.80 and 5 at 2.81 Å) and 6 Hf at 3.24 Å", "Ru1": "5 Hf (1 at 2.79, 3 at 2.80 and 1 at 2.82 Å), 3 Zr at 2.81 Å and 6 Ru (3 at 3.24 and 3 at 3.25 Å)", "Ru2": "4 Zr (3 at 2.80 and 1 at 2.81 Å), 4 Hf at 2.81 Å and 6 Ru (3 at 3.24 and 3 at 3.25 Å)", "Ru3": "7 Hf (1 at 2.78 and 6 at 2.80 Å), 1 Zr at 2.81 Å and 6 Ru (3 at 3.23 and 3 at 3.24 Å)"}, "lowest_mixture_of_other_formulas": [{"formula": "HfZrRu2", "space_group": "Fm-3m", "share_of_atoms": 0.667, "formation_energy_eV_per_atom": -0.79, "structure_is_from": "the Materials Project"}, {"formula": "HfRu", "space_group": "Pm-3m", "share_of_atoms": 0.333, "formation_energy_eV_per_atom": -0.864, "structure_is_from": "the Materials Project"}], "energy_above_that_mixture_meV_per_atom": 0}, "notes_on_the_results": {"notes": ["Another structure of this formula, one from OQMD in space group P4/mmm, lies 1 meV per atom above the crystal, which counts as a tie, and has nearly the same volume.", "The relaxed crystal is itself among the listed phases, one built by analogy with a form of Sc₂ZrRu₃.", "No lower state came from starting with parallel spins.", "It has no gap, as the valence and conduction bands overlap, by at least 0.29 eV.", "With spin–orbit coupling it has no gap, as the valence and conduction bands overlap by at least 0.27 eV. Without it there is none, as they overlap by at least 0.29 eV. The two overlaps come from different k-points, so a change in them needn't all be the coupling's."]}, "run_times": {"relaxation_and_ground_state": ["The learned potential PET-MAD, first guess at the structure, which DFT may not use (12 atoms): 15 s on 4 vCPUs (AMD EPYC).", "r²SCAN single point, 5 runs (12 atoms): from 13 s (243 k-points, light settings) to 34 s (243 k-points, spin-polarised, light settings) on 4 vCPUs (AMD EPYC), summing to 2.0 min.", "r²SCAN relaxation (12 atoms, 243 k-points, 5 steps): 12 s on 16 vCPUs (AMD EPYC).", "r²SCAN single point with band energies, 4 runs (12 atoms, 243 k-points): from 10 s (bands at 74 k-points) to 38 s (bands at 381 k-points) on 16 vCPUs (AMD EPYC), summing to 75 s.", "r²SCAN single point with density of states (12 atoms, 144 k-points, 1,152-point k-mesh for the density of states): 13 s on 16 vCPUs (AMD EPYC).", "r²SCAN+SOC single point with density of states (12 atoms, 144 k-points, 1,152-point k-mesh for the density of states): 48 s on 16 vCPUs (AMD EPYC).", "r²SCAN+SOC single point with band energies (12 atoms, 144 k-points, bands at 12 k-points): 15 s on 16 vCPUs (AMD EPYC).", "Together these used 53 vCPU-minutes."]}}